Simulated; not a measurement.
{"formula": "Sr2IrCuAl4", "space_group": "Amm2", "property": "relaxed structure and formation energy", "method": {"name": "r²SCAN", "program": "dft", "known_error": "On alloys and other crystals with few anions or none in our tests, it missed measured formation enthalpies by 0.05 eV per atom and volumes by 1.5% on average. Its competing phases and elements may have used any of our builds. Put on one zero, their energies agreed within 0.13 meV per atom in nine of ten, but about one magnetic run in fifty ended in another state."}, "notes": ["A learned potential took the relaxation's first steps, and DFT finished it. No distortion of lower symmetry was looked for, except any that an order of spins or orbitals brings, so the crystal may be unstable against one.", "The values with spin–orbit coupling rest on a further run, with no atom moved. All the others leave it out.", "The hull is built from a list of measured and predicted phases of these elements, in the same method. Most of those were relaxed by a learned potential and then loosely by DFT, which in a few left the potential's cell as it was.", "In our tests the cohesive energies of 22 transition metals missed by 0.4 eV per atom on average, and a compound carries its elements' errors in proportion.", "The states at the Fermi level are averaged over about 0.1 eV.", "A label such as Sr1 counts that element's sites, in the structure's order.", "The formation energy is relative to fcc Sr (ferromagnetic in r²SCAN, unlike the real metal; the moments lower that metal by about 8 meV per Sr atom), fcc Ir, fcc Cu and fcc Al.", "Our list of phases has no other structure of this formula, so none was compared."], "values": {"formation_energy_eV_per_atom": -0.524, "energy_above_hull_meV_per_atom": 4, "cohesive_energy_eV_per_atom": 4.15, "band_gap_eV": 0.0, "states_at_fermi_level_per_eV_per_atom": 0.45, "unenhanced_sommerfeld_coefficient_mJ_per_K2_per_mol_of_atoms": 1.06, "density_g_per_cm3": 5.13, "volume_Å3_per_atom": 21.82, "magnetic_order": "none", "formation_energy_with_spin_orbit_eV_per_atom": -0.52, "band_gap_with_spin_orbit_eV": 0.0, "states_at_fermi_level_with_spin_orbit_per_eV_per_atom": 0.45, "dimensions_of_bonding": 3, "is_polar": true, "nearest_neighbours_Å": {"Cu–Al": 2.51, "Ir–Al": 2.53, "Sr–Ir": 3.09, "Sr–Cu": 3.12}, "neighbours": {"Sr1": "3 Ir (1 at 3.09 and 2 at 3.38 Å), 10 Al (2 at 3.39, 4 at 3.45 and 4 at 3.64 Å) and 2 Sr at 3.79 Å", "Sr2": "3 Cu (1 at 3.12 and 2 at 3.36 Å), 10 Al (2 at 3.42, 4 at 3.46 and 4 at 3.61 Å) and 2 Sr at 3.79 Å", "Ir": "6 Al (4 at 2.53 and 2 at 2.54 Å) and 3 Sr (1 at 3.09 and 2 at 3.38 Å)", "Cu": "6 Al (2 at 2.51 and 4 at 2.54 Å) and 3 Sr (1 at 3.12 and 2 at 3.36 Å)", "Al1": "1 Cu at 2.51 Å, 2 Ir at 2.53 Å, 3 Al (1 at 2.73 and 2 at 2.76 Å) and 5 Sr (1 at 3.39, 2 at 3.46 and 2 at 3.64 Å)", "Al2": "1 Ir at 2.54 Å, 2 Cu at 2.54 Å, 3 Al (1 at 2.73 and 2 at 2.76 Å) and 5 Sr (1 at 3.42, 2 at 3.45 and 2 at 3.61 Å)"}, "lowest_mixture_of_other_formulas": [{"formula": "Sr2Ir3Al9", "space_group": "Cmcm", "share_of_atoms": 0.583, "formation_energy_eV_per_atom": -0.737, "structure_is_by_analogy": true}, {"formula": "SrCuAl2", "space_group": "Cmcm", "share_of_atoms": 0.167, "formation_energy_eV_per_atom": -0.327, "structure_is_by_analogy": true}, {"formula": "SrCu2Al", "space_group": "R-3m", "share_of_atoms": 0.167, "formation_energy_eV_per_atom": -0.258, "structure_is_by_analogy": true}, {"formula": "Sr", "share_of_atoms": 0.083}], "energy_above_that_mixture_meV_per_atom": 4}, "structure": {"cell": {"a": 7.276, "b": 4.17, "c": 11.504}, "sites": [["Sr", "2a", 0, 0, 0], ["Sr", "2b", 0.5, 0, 0.0938], ["Ir", "2a", 0, 0, 0.2682], ["Cu", "2b", 0.5, 0, 0.8225], ["Al", "4c", 0.1877, 0, 0.7303], ["Al", "4c", 0.3126, 0, 0.3665]], "relaxed_in": "r²SCAN", "before_relaxation": {"source": "a calculated one from the Open Quantum Materials Database", "space_group": "Amm2", "cell": {"a": 7.334, "b": 4.186, "c": 11.386}, "sites": [["Sr", "2a", 0, 0, 0], ["Sr", "2b", 0.5, 0, 0.0964], ["Ir", "2a", 0, 0, 0.2705], ["Cu", "2b", 0.5, 0, 0.8237], ["Al", "4c", 0.1888, 0, 0.7277], ["Al", "4c", 0.3116, 0, 0.3728]]}}, "notes_on_the_results": {"notes": ["No moments survive from a start with parallel spins."]}, "run_times": {"relaxation_and_ground_state": ["The learned potential PET-MAD, first guess at the structure, which DFT may not use (8 atoms): 11 s on 4 vCPUs (AMD EPYC).", "r²SCAN single point, 4 runs (8 atoms): from 11 s (225 k-points, light settings) to 23 s (540 k-points) on 4 vCPUs (AMD EPYC), summing to 68 s.", "r²SCAN relaxation, 2 runs (8 atoms): 12 s (240 k-points, 5 steps) and 21 s (540 k-points, 4 steps) on 16 vCPUs (AMD EPYC).", "r²SCAN single point with band energies (8 atoms, 300 k-points, bands at 244 k-points): 10 s on 16 vCPUs (AMD EPYC).", "r²SCAN single point with density of states (8 atoms, 108 k-points, 864-point k-mesh for the density of states): 23 s on 4 vCPUs (AMD EPYC).", "r²SCAN+SOC single point with density of states (8 atoms, 108 k-points, 864-point k-mesh for the density of states): 28 s on 16 vCPUs (AMD EPYC).", "Together these used 26 vCPU-minutes."]}}